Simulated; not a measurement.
{"formula": "Ba6Sn2OS", "space_group": "Fm-3m", "property": "Bader charges", "method": {"name": "r²SCAN+rVV10, with Bader's analysis of the density", "program": "our DFT code", "known_error": "In our tests on over 100 crystals, our DFT code's and VASP's mean charges of an element differed by 0.01 e in the median, and by about 0.3 e at most, in perchlorates, where our DFT code's match a calculation with all the electrons."}, "notes": ["A Bader charge is not an oxidation state: in a salt it's usually smaller, and in an alloy it also counts how the atoms share the space.", "Our own script averages the atoms' charges, and gives any maximum of the density on a bond between two like atoms of a non-metal or metalloid to those atoms.", "Electrons between the atoms, as in an electride, count as an atom's unless the density has a maximum there.", "The values leave out spin–orbit coupling."], "caution": "The crystal's structure or ground state is in some doubt; see the notes after the results.", "values": {"mean_charges_e": {"Ba": 1.22, "Sn": -2.18, "O": -1.49, "S": -1.48}, "mean_basin_volumes_Å3": {"Ba": 30.8, "Sn": 67.7, "O": 15.8, "S": 30.0}}, "structure": {"cell": {"a": 11.356}, "sites": [["Ba", "24e", 0.2374, 0, 0], ["Sn", "8c", 0.25, 0.25, 0.25], ["O", "4a", 0, 0, 0], ["S", "4b", 0.5, 0.5, 0.5]], "relaxed_in": "r²SCAN+rVV10", "starting_structure": "a calculated one from the Alexandria database"}, "ground_state": {"method": "r²SCAN+rVV10", "program": "our DFT code", "energy_above_hull_meV_per_atom": 89, "magnetic_order": "none"}, "notes_on_the_results": {"notes": ["The remaining notes are on the crystal's structure and ground state.", "The ground state's bands, in r²SCAN+rVV10, touch or overlap only slightly, and that functional can close a real gap."]}, "run_times": {"this_property": ["Our DFT code, r²SCAN+rVV10 single point with Bader charges (10 atoms, 6×6×6 k-mesh): 22 s on 4 vCPUs (AMD EPYC)."]}}